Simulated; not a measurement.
{"formula": "CaCuScTe3", "space_group": "P2_1/m", "property": "electric field gradients and quadrupole couplings", "method": {"name": "r²SCAN+rVV10", "program": "dft", "known_error": "In our tests on 74 crystals, 83 quadrupole couplings of various elements lay typically 10% from the measured ones, and within 25% four times in five, though small ones can be far off."}, "notes": ["The gradients are for atoms at rest. Vzz is the tensor's principal value of largest size. A coupling is the size of eQVzz/h, for the isotope's tabulated quadrupole moment Q (Stone, IAEA, INDC(NDS)-0833, 2021). A site's number counts its element's sites in the structure's order.", "Spin–orbit coupling is left out, which can move the gradients at and beside Te. In our tests it moved some heavy elements' by next to nothing, and Bi's in Bi₂Se₃ by over half.", "The remaining notes are on the crystal's structure and ground state.", "r²SCAN+rVV10 puts Cu's and Ag's filled d levels too high, so such a compound's gap is typically 0.6 to 1.1 eV too narrow, and can close.", "With spin–orbit coupling a gap in r²SCAN+rVV10 is usually too narrow, so it needn't be nearer the real one than the gap without."], "caution": "Some of these results are doubtful; see the notes after them.", "values": {"sites": {"Ca": {"Vzz_1e21_V_per_m2": -1.27, "asymmetry": 0.72, "isotope": "43Ca", "quadrupole_coupling_size_MHz": 1.25, "highest_NQR_line_MHz": 0.253}, "Cu": {"Vzz_1e21_V_per_m2": -0.45, "asymmetry": 0.5, "Vzz_axis": "along b", "isotope": "63Cu", "quadrupole_coupling_size_MHz": 2.4, "highest_NQR_line_MHz": 1.25}, "Sc": {"Vzz_1e21_V_per_m2": -0.63, "asymmetry": 0.49, "isotope": "45Sc", "quadrupole_coupling_size_MHz": 3.36, "highest_NQR_line_MHz": 0.702}, "Te1": {"Vzz_1e21_V_per_m2": 9.52, "asymmetry": 0.32}, "Te2": {"Vzz_1e21_V_per_m2": -2.1, "asymmetry": 0.36}, "Te3": {"Vzz_1e21_V_per_m2": 15.9, "asymmetry": 0.81}}}, "structure": {"cell": {"a": 8.273, "b": 4.133, "c": 9.711, "beta": 103.53}, "sites": [["Ca", "2e", 0.2006, 0.25, 0.2726], ["Cu", "2e", 0.0729, 0.25, 0.5797], ["Sc", "2e", 0.6774, 0.25, 0.1672], ["Te", "2e", 0.0851, 0.25, 0.8542], ["Te", "2e", 0.5767, 0.25, 0.851], ["Te", "2e", 0.7453, 0.25, 0.4716]], "relaxed_in": "r²SCAN+rVV10", "starting_structure": "a calculated one from the Alexandria database"}, "ground_state": {"method": "r²SCAN+rVV10", "program": "dft", "energy_above_hull_meV_per_atom": 10, "magnetic_order": "none"}, "notes_on_the_results": {"notes": ["By Löwdin's projections, Cu's d orbitals hold 9.82 electrons, and dxy + dx²−y² − (dxz + dyz)/2 − dz² is −0.01, with z along the axis of Vzz. These counts move charge from anions to cations, so they compare only between sites with like neighbours, and to about 0.03 electron. A positive imbalance makes Vzz more positive, but uneven p orbitals, which aren't counted, often outweigh it.", "Where the asymmetry is near 1, Vzz's sign and axis say little."]}, "run_times": {"this_property": ["r²SCAN+rVV10 single point with electric field gradients (12 atoms, 120 k-points): 14 s on 16 vCPUs (AMD EPYC).", "r²SCAN+rVV10 single point (12 atoms, 120 k-points): 18 s on 16 vCPUs (AMD EPYC).", "Together these used 8.5 vCPU-minutes."]}}